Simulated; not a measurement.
{"material": "amorphous Dy₀.₇Ta₀.₃O₁.₅₄N₀.₁₇ on GaAs", "family": "amorphous insulators on silicon, germanium and other cubic channels", "design": {"channel": "GaAs", "host": "Dy", "guest": "Ta", "share": 0.3, "nitrogen": 0.1}, "what": "one periodic stack of amorphous Dy₀.₇Ta₀.₃O₁.₅₄N₀.₁₇ and GaAs(001), with two interfaces", "formula": "Dy33Ga48Ta14As40N9O83", "method": "A stack is periodic, with two abrupt interfaces on GaAs(001), and has no native oxide, interlayer, hydrogen or fixed charge. Both of the channel's faces end in Ga. The insulator has just enough extra anions to take the electrons of the faces' cut bonds. The insulator was melted and quenched between the faces by the learned potential PET-MAD, with every mass set to 25 u, under restraints that keep the channel whole, its back bonds free of anions, the anions apart and the film unpolarised. Then r²SCAN relaxed it for up to about eight steps at one k-point, with the channel's inner planes held, and lined up the two sides by the potentials at their atoms. The insulator's edges are medians over 6 cells of the glass alone, which PET-MAD quenched and r²SCAN relaxed. They are from PBE0 with 1/ε∞ of exact exchange, in one snapshot of PET-MAD's zero-point and 300 K vibrations. The channel's edges are HSE06's at r²SCAN's lattice, with the valence edge raised as spin–orbit coupling raises r²SCAN's. The code is our DFT code, but for the channel's lattice and spin–orbit shift and the glass's ε∞, which are VASP's.", "check_against_measurements": {"summary": "This method failed its check, against internal photoemission from one group on 12 channels and photoemission from seven groups on silicon. Between channels, a change in the insulator's conduction edge over the channel's valence edge was 0.68 eV off (root mean square), where 0.5 was allowed and predicting no change gives 0.70. A change of insulator was 0.69 eV off for electrons, against 0.64, and 0.87 for holes, against 0.92. Without silica, both were about twice as far off as predicting no change. Against internal photoemission, the conduction edges of insulators other than silica lay 0.5 eV too low on silicon, on average, and 0.5 eV too high on germanium. Barriers for holes were 0.7 eV too high on average, and Al₂O₃'s and HfO₂'s on silicon 0.9 to 2.3 eV too high. Nine of the alloy channels weren't compared, SiGe among them. The channel's gap, which the barrier for electrons subtracts, is unchecked, as are the density, the permittivity and the bonds.", "properties": {}}, "known_limit": "Where our DFT code holds a lanthanide's 4f shell in the core, it uses pslibrary's PAW files with an added f projector. That projector was set by agreement with VASP, so a repeat in VASP isn't wholly independent.", "caveats": ["The potential feels no long-range field, and it sets where the ions near the interface end up, and so the interface's dipole. Melting eight pairs again in r²SCAN moved their mean barriers by up to 0.7 eV, and the standard errors leave that out.", "A stack has a gap if r²SCAN gives it over 0.3 eV at its one k-point. The others are averaged in, and the mean is unsound if they are the majority.", "The learned potential treated Dy as Y. DFT has Dy with its 4f shell in the core, so the edges leave out any 4f levels.", "By our own rule, a cell is partly crystallised if its cations' strongest Bragg peak is over half a perfect crystal's. Glassy ones have 0.15 to 0.4 of it, and some lie between.", "The hybrid's gaps of these glasses can miss those of real films by about 2 eV either way. Silica's is 9.9 eV against a measured 8.9 (Afanas'ev and Stesmans, 2000)."], "this_stack": {"electron_barrier_ev": 1.392, "hole_barrier_ev": 2.671, "r2scan_gap_at_one_k_point_ev": 1.465}, "mean_of_all_stacks": {"electron_barrier_ev": 1.532, "hole_barrier_ev": 2.531, "percent_with_a_gap": 100.0}, "partly_crystallised": false, "strongest_bragg_peak_of_the_cations": 0.308, "mean_atom_of_the_channel_faces": {"bonds_to_insulator_anions": 2.0, "bonds_to_insulator_cations": 0.062, "bonds_along_the_face": 0.0, "share_with_under_four_bonds": 0.0}, "largest_force_left_ev_angstrom": 0.135, "quench_ps": 13.8, "structure_from_learned_potential": {"lattice_angstrom": [[11.336, 0.0, 0.0], [0.0, 11.336, 0.0], [0.0, 0.0, 31.945]], "sites_fractional": [["Ga", 0.0172, 0.0177, 0.4487], ["Ga", 0.241, 0.2195, 0.4568], ["Ga", 0.9853, 0.4925, 0.4435], ["Ga", 0.3087, 0.7623, 0.4507], ["Ga", 0.4792, 0.9833, 0.4458], ["Ga", 0.7725, 0.2632, 0.4383], ["Ga", 0.5255, 0.5116, 0.438], ["Ga", 0.7004, 0.725, 0.4497], ["As", 0.1368, 0.3743, 0.4073], ["As", 0.3696, 0.125, 0.4027], ["As", 0.1325, 0.8662, 0.4087], ["As", 0.3853, 0.6285, 0.397], ["As", 0.6318, 0.3706, 0.3957], ["As", 0.8851, 0.1211, 0.3983], ["As", 0.6192, 0.8735, 0.4011], ["As", 0.8641, 0.6282, 0.4015], ["Ga", 0.0085, 0.2564, 0.3567], ["Ga", 0.2448, 0.9952, 0.3578], ["Ga", 0.0001, 0.7506, 0.3586], ["Ga", 0.2499, 0.5004, 0.3572], ["Ga", 0.4961, 0.2463, 0.3552], ["Ga", 0.7499, 0.9983, 0.356], ["Ga", 0.5027, 0.7539, 0.3531], ["Ga", 0.7553, 0.5035, 0.3536], ["As", 0.125, 0.125, 0.3105], ["As", 0.375, 0.375, 0.3105], ["As", 0.125, 0.625, 0.3105], ["As", 0.375, 0.875, 0.3105], ["As", 0.625, 0.125, 0.3105], ["As", 0.875, 0.375, 0.3105], ["As", 0.625, 0.625, 0.3105], ["As", 0.875, 0.875, 0.3105], ["Ga", 0.0, 0.0, 0.2662], ["Ga", 0.25, 0.25, 0.2662], ["Ga", 0.0, 0.5, 0.2662], ["Ga", 0.25, 0.75, 0.2662], ["Ga", 0.5, 0.0, 0.2662], ["Ga", 0.75, 0.25, 0.2662], ["Ga", 0.5, 0.5, 0.2662], ["Ga", 0.75, 0.75, 0.2662], ["As", 0.125, 0.375, 0.2218], ["As", 0.375, 0.125, 0.2218], ["As", 0.125, 0.875, 0.2218], ["As", 0.375, 0.625, 0.2218], ["As", 0.625, 0.375, 0.2218], ["As", 0.875, 0.125, 0.2218], ["As", 0.625, 0.875, 0.2218], ["As", 0.875, 0.625, 0.2218], ["Ga", 0.0, 0.25, 0.1774], ["Ga", 0.25, 0.0, 0.1774], ["Ga", 0.0, 0.75, 0.1774], ["Ga", 0.25, 0.5, 0.1774], ["Ga", 0.5, 0.25, 0.1774], ["Ga", 0.75, 0.0, 0.1774], ["Ga", 0.5, 0.75, 0.1774], ["Ga", 0.75, 0.5, 0.1774], ["As", 0.125, 0.125, 0.1331], ["As", 0.375, 0.375, 0.1331], ["As", 0.125, 0.625, 0.1331], ["As", 0.375, 0.875, 0.1331], ["As", 0.625, 0.125, 0.1331], ["As", 0.875, 0.375, 0.1331], ["As", 0.625, 0.625, 0.1331], ["As", 0.875, 0.875, 0.1331], ["Ga", 0.0062, 0.998, 0.0896], ["Ga", 0.2383, 0.2553, 0.087], ["Ga", 0.0007, 0.5026, 0.0843], ["Ga", 0.2558, 0.7432, 0.0897], ["Ga", 0.4982, 0.0074, 0.0923], ["Ga", 0.7456, 0.2549, 0.0893], ["Ga", 0.5022, 0.5003, 0.0893], ["Ga", 0.7514, 0.7494, 0.087], ["As", 0.1196, 0.3796, 0.0345], ["As", 0.3697, 0.1253, 0.0484], ["As", 0.1411, 0.8748, 0.0474], ["As", 0.381, 0.6217, 0.0439], ["As", 0.6339, 0.3897, 0.0425], ["As", 0.8809, 0.1349, 0.0494], ["As", 0.6367, 0.8992, 0.0499], ["As", 0.8807, 0.6298, 0.035], ["Ga", 0.9625, 0.2599, 0.9944], ["Ga", 0.2822, 0.9791, 0.0004], ["Ga", 0.0128, 0.7753, 0.998], ["Ga", 0.2758, 0.4894, 0.9933], ["Ga", 0.4805, 0.2722, 0.0111], ["Ga", 0.7932, 0.9925, 0.0037], ["Ga", 0.4953, 0.7828, 0.0127], ["Ga", 0.7723, 0.4902, 0.9874], ["O", 0.3269, 0.8802, 0.8709], ["Dy", 0.0696, 0.2485, 0.6289], ["O", 0.844, 0.6222, 0.5571], ["Dy", 0.8665, 0.7116, 0.6988], ["N", 0.081, 0.4656, 0.6314], ["Dy", 0.4952, 0.9682, 0.856], ["O", 0.3007, 0.946, 0.5711], ["Dy", 0.7091, 0.2763, 0.5793], ["O", 0.4994, 0.7403, 0.6749], ["O", 0.8531, 0.1491, 0.8594], ["O", 0.0687, 0.3237, 0.8637], ["Dy", 0.6561, 0.4555, 0.6898], ["Ta", 0.2574, 0.3219, 0.5521], ["O", 0.6994, 0.0372, 0.6482], ["Dy", 0.7434, 0.9848, 0.5177], ["Ta", 0.6553, 0.7155, 0.9273], ["Dy", 0.4654, 0.1092, 0.7413], ["O", 0.5545, 0.3293, 0.9011], ["N", 0.2215, 0.0398, 0.9496], ["Dy", 0.7197, 0.7428, 0.588], ["O", 0.078, 0.2888, 0.7007], ["O", 0.7381, 0.8077, 0.7422], ["Ta", 0.7342, 0.1835, 0.6754], ["O", 0.5606, 0.1132, 0.8044], ["Dy", 0.1504, 0.0404, 0.5447], ["Ta", 0.1035, 0.6605, 0.7829], ["O", 0.7298, 0.2092, 0.4917], ["Dy", 0.4501, 0.5394, 0.5247], ["Dy", 0.3392, 0.4637, 0.7253], ["O", 0.4379, 0.3643, 0.8266], ["O", 0.2583, 0.2363, 0.6062], ["O", 0.6329, 0.7561, 0.9811], ["Dy", 0.9273, 0.2173, 0.5146], ["O", 0.2024, 0.6179, 0.7381], ["O", 0.7859, 0.8102, 0.4879], ["O", 0.9313, 0.0162, 0.4983], ["O", 0.3184, 0.6179, 0.8625], ["O", 0.0824, 0.2799, 0.5559], ["O", 0.6917, 0.5521, 0.7677], ["N", 0.0072, 0.9428, 0.889], ["Dy", 0.7039, 0.7251, 0.7995], ["O", 0.2934, 0.6406, 0.6621], ["Dy", 0.9448, 0.4154, 0.7285], ["N", 0.4307, 0.6057, 0.7668], ["O", 0.3973, 0.4023, 0.5751], ["O", 0.5505, 0.5809, 0.84], ["O", 0.4899, 0.673, 0.9212], ["Ta", 0.5517, 0.2419, 0.8483], ["Dy", 0.4696, 0.0051, 0.5512], ["Dy", 0.8815, 0.9977, 0.6173], ["O", 0.2867, 0.361, 0.8932], ["O", 0.8815, 0.1951, 0.6486], ["Ta", 0.4653, 0.6189, 0.6362], ["O", 0.9952, 0.1502, 0.9527], ["Dy", 0.167, 0.9199, 0.8331], ["O", 0.619, 0.4053, 0.5367], ["O", 0.1292, 0.0573, 0.7229], ["O", 0.8314, 0.5249, 0.6908], ["Dy", 0.4354, 0.2857, 0.6287], ["O", 0.4182, 0.6665, 0.5825], ["O", 0.2769, 0.7817, 0.7914], ["O", 0.9823, 0.5718, 0.4945], ["Ta", 0.9622, 0.757, 0.8873], ["O", 0.115, 0.1129, 0.8255], ["O", 0.99, 0.6023, 0.9034], ["O", 0.3775, 0.8917, 0.4773], ["O", 0.2584, 0.5684, 0.9428], ["Ta", 0.2113, 0.2132, 0.7296], ["O", 0.1159, 0.8628, 0.5223], ["O", 0.8233, 0.7833, 0.9249], ["O", 0.2236, 0.3503, 0.7656], ["O", 0.3745, 0.3633, 0.9783], ["Dy", 0.7871, 0.974, 0.8903], ["O", 0.3019, 0.1341, 0.7762], ["N", 0.6663, 0.3346, 0.8179], ["O", 0.9161, 0.9358, 0.6923], ["Dy", 0.7721, 0.4987, 0.5097], ["O", 0.9009, 0.0613, 0.7761], ["Ta", 0.9845, 0.2133, 0.8338], ["N", 0.6158, 0.6037, 0.4774], ["O", 0.7542, 0.7923, 0.6514], ["O", 0.2056, 0.4681, 0.533], ["Dy", 0.2645, 0.2659, 0.8287], ["O", 0.6259, 0.8586, 0.8909], ["Dy", 0.7506, 0.1903, 0.7777], ["Dy", 0.145, 0.5041, 0.8827], ["Dy", 0.2596, 0.7687, 0.5493], ["Dy", 0.3024, 0.7583, 0.9249], ["O", 0.129, 0.5303, 0.8153], ["Dy", 0.349, 0.764, 0.7212], ["Dy", 0.347, 0.2064, 0.9312], ["O", 0.1139, 0.6717, 0.5826], ["O", 0.7772, 0.3031, 0.7214], ["Ta", 0.5729, 0.4612, 0.7929], ["O", 0.6229, 0.5819, 0.6274], ["O", 0.5544, 0.0536, 0.4915], ["O", 0.1059, 0.138, 0.476], ["O", 0.0414, 0.7106, 0.6722], ["O", 0.4485, 0.4681, 0.6652], ["O", 0.521, 0.3861, 0.7426], ["O", 0.5181, 0.176, 0.966], ["Dy", 0.9494, 0.7663, 0.5202], ["O", 0.0902, 0.7453, 0.8444], ["O", 0.8309, 0.3411, 0.9717], ["Ta", 0.0563, 0.9963, 0.9434], ["O", 0.8643, 0.3706, 0.5544], ["O", 0.881, 0.3699, 0.4649], ["O", 0.6595, 0.099, 0.7247], ["O", 0.8118, 0.1185, 0.5648], ["O", 0.9418, 0.9259, 0.9866], ["O", 0.3796, 0.8549, 0.9803], ["O", 0.0544, 0.0663, 0.6026], ["Ta", 0.1347, 0.6187, 0.6383], ["Dy", 0.526, 0.2566, 0.5019], ["N", 0.6367, 0.2933, 0.6483], ["O", 0.5286, 0.1837, 0.5717], ["Ta", 0.9956, 0.9759, 0.7396], ["O", 0.859, 0.8682, 0.569], ["O", 0.5258, 0.8119, 0.8136], ["O", 0.44, 0.4117, 0.4742], ["O", 0.3205, 0.667, 0.4974], ["O", 0.6126, 0.8893, 0.562], ["O", 0.9609, 0.6131, 0.7588], ["O", 0.63, 0.1121, 0.8818], ["O", 0.8433, 0.7747, 0.8447], ["O", 0.7546, 0.046, 0.9518], ["O", 0.3936, 0.1488, 0.8665], ["Ta", 0.4066, 0.691, 0.8165], ["Dy", 0.024, 0.4902, 0.5585], ["Dy", 0.6839, 0.2204, 0.9383], ["N", 0.3147, 0.2109, 0.5113], ["Dy", 0.6361, 0.8952, 0.6923], ["O", 0.0933, 0.7962, 0.9461], ["O", 0.4513, 0.9292, 0.7229], ["N", 0.3447, 0.2335, 0.6969], ["Dy", 0.4409, 0.4918, 0.8963], ["O", 0.7059, 0.5561, 0.9395], ["O", 0.0567, 0.8471, 0.77], ["O", 0.9292, 0.2986, 0.7879]]}, "structure_after_r2scan": {"lattice_angstrom": [[11.336, 0.0, 0.0], [0.0, 11.336, 0.0], [0.0, 0.0, 31.945]], "sites_fractional": [["Ga", 0.0064, 0.0113, 0.4467], ["Ga", 0.2309, 0.214, 0.4549], ["Ga", 0.9796, 0.4849, 0.4439], ["Ga", 0.3024, 0.7628, 0.4536], ["Ga", 0.4788, 0.9814, 0.4426], ["Ga", 0.7654, 0.262, 0.4362], ["Ga", 0.5191, 0.5042, 0.4368], ["Ga", 0.7009, 0.7107, 0.4476], ["As", 0.1325, 0.3711, 0.4068], ["As", 0.3663, 0.1238, 0.4014], ["As", 0.1287, 0.8635, 0.4085], ["As", 0.3787, 0.6278, 0.3986], ["As", 0.6279, 0.3697, 0.3933], ["As", 0.8784, 0.1185, 0.397], ["As", 0.6184, 0.8669, 0.4005], ["As", 0.8642, 0.6229, 0.4005], ["Ga", 0.0057, 0.2539, 0.3568], ["Ga", 0.2429, 0.9925, 0.3578], ["Ga", 0.9992, 0.7491, 0.3585], ["Ga", 0.2479, 0.4988, 0.3576], ["Ga", 0.4929, 0.2435, 0.3546], ["Ga", 0.7457, 0.9942, 0.3556], ["Ga", 0.4983, 0.7496, 0.3536], ["Ga", 0.7533, 0.5014, 0.3529], ["As", 0.125, 0.125, 0.3105], ["As", 0.375, 0.375, 0.3105], ["As", 0.125, 0.625, 0.3105], ["As", 0.375, 0.875, 0.3105], ["As", 0.625, 0.125, 0.3105], ["As", 0.875, 0.375, 0.3105], ["As", 0.625, 0.625, 0.3105], ["As", 0.875, 0.875, 0.3105], ["Ga", 0.0, 0.0, 0.2662], ["Ga", 0.25, 0.25, 0.2662], ["Ga", 0.0, 0.5, 0.2662], ["Ga", 0.25, 0.75, 0.2662], ["Ga", 0.5, 0.0, 0.2662], ["Ga", 0.75, 0.25, 0.2662], ["Ga", 0.5, 0.5, 0.2662], ["Ga", 0.75, 0.75, 0.2662], ["As", 0.125, 0.375, 0.2218], ["As", 0.375, 0.125, 0.2218], ["As", 0.125, 0.875, 0.2218], ["As", 0.375, 0.625, 0.2218], ["As", 0.625, 0.375, 0.2218], ["As", 0.875, 0.125, 0.2218], ["As", 0.625, 0.875, 0.2218], ["As", 0.875, 0.625, 0.2218], ["Ga", 0.0, 0.25, 0.1774], ["Ga", 0.25, 0.0, 0.1774], ["Ga", 0.0, 0.75, 0.1774], ["Ga", 0.25, 0.5, 0.1774], ["Ga", 0.5, 0.25, 0.1774], ["Ga", 0.75, 0.0, 0.1774], ["Ga", 0.5, 0.75, 0.1774], ["Ga", 0.75, 0.5, 0.1774], ["As", 0.125, 0.125, 0.1331], ["As", 0.375, 0.375, 0.1331], ["As", 0.125, 0.625, 0.1331], ["As", 0.375, 0.875, 0.1331], ["As", 0.625, 0.125, 0.1331], ["As", 0.875, 0.375, 0.1331], ["As", 0.625, 0.625, 0.1331], ["As", 0.875, 0.875, 0.1331], ["Ga", 0.0039, 0.0007, 0.09], ["Ga", 0.2399, 0.2531, 0.086], ["Ga", 0.001, 0.5002, 0.0834], ["Ga", 0.2553, 0.7441, 0.0895], ["Ga", 0.4975, 0.0084, 0.091], ["Ga", 0.7459, 0.2543, 0.0888], ["Ga", 0.5013, 0.5014, 0.0884], ["Ga", 0.7523, 0.7474, 0.087], ["As", 0.118, 0.3721, 0.0324], ["As", 0.37, 0.1254, 0.0448], ["As", 0.1407, 0.8815, 0.0483], ["As", 0.3789, 0.6224, 0.0419], ["As", 0.6339, 0.3885, 0.0413], ["As", 0.8773, 0.1306, 0.0477], ["As", 0.6366, 0.8958, 0.0493], ["As", 0.8799, 0.6267, 0.0336], ["Ga", 0.9581, 0.2479, 0.9909], ["Ga", 0.2781, 0.9766, 0.9969], ["Ga", 0.014, 0.7767, 0.0004], ["Ga", 0.2739, 0.4851, 0.992], ["Ga", 0.4837, 0.2736, 0.0072], ["Ga", 0.7883, 0.9872, 0.0018], ["Ga", 0.4943, 0.7841, 0.0105], ["Ga", 0.7696, 0.4829, 0.986], ["O", 0.3077, 0.8643, 0.865], ["Dy", 0.0517, 0.2304, 0.6268], ["O", 0.8248, 0.6061, 0.5564], ["Dy", 0.8419, 0.6741, 0.7017], ["N", 0.0669, 0.4459, 0.6337], ["Dy", 0.4799, 0.954, 0.8526], ["O", 0.2891, 0.9281, 0.5683], ["Dy", 0.6965, 0.2601, 0.5812], ["O", 0.4912, 0.7067, 0.6759], ["O", 0.838, 0.1594, 0.8719], ["O", 0.0531, 0.3306, 0.8586], ["Dy", 0.6342, 0.4318, 0.6898], ["Ta", 0.2419, 0.3128, 0.5508], ["O", 0.6726, 0.0176, 0.6426], ["Dy", 0.7337, 0.9635, 0.5153], ["Ta", 0.6482, 0.7084, 0.9238], ["Dy", 0.4412, 0.0827, 0.7396], ["O", 0.5443, 0.3228, 0.8955], ["N", 0.218, 0.0356, 0.9454], ["Dy", 0.701, 0.724, 0.5879], ["O", 0.0505, 0.2363, 0.6989], ["O", 0.7213, 0.7938, 0.7405], ["Ta", 0.7128, 0.158, 0.6729], ["O", 0.5399, 0.0934, 0.802], ["Dy", 0.1379, 0.0197, 0.5406], ["Ta", 0.0818, 0.6407, 0.7731], ["O", 0.718, 0.2164, 0.4893], ["Dy", 0.4436, 0.5278, 0.524], ["Dy", 0.3115, 0.4311, 0.7267], ["O", 0.415, 0.342, 0.8198], ["O", 0.2385, 0.2198, 0.6032], ["O", 0.6283, 0.7657, 0.9753], ["Dy", 0.9126, 0.2048, 0.5142], ["O", 0.1781, 0.5982, 0.7255], ["O", 0.7904, 0.7991, 0.4834], ["O", 0.926, 0.0052, 0.4976], ["O", 0.3054, 0.6095, 0.8634], ["O", 0.0669, 0.2761, 0.5539], ["O", 0.6602, 0.538, 0.7603], ["N", 0.9988, 0.9225, 0.8853], ["Dy", 0.6661, 0.7075, 0.7964], ["O", 0.2752, 0.6549, 0.6512], ["Dy", 0.9255, 0.375, 0.7252], ["N", 0.3999, 0.5821, 0.7647], ["O", 0.385, 0.3858, 0.5744], ["O", 0.528, 0.566, 0.8351], ["O", 0.4835, 0.6664, 0.9185], ["Ta", 0.5318, 0.2283, 0.8451], ["Dy", 0.4579, 0.9851, 0.546], ["Dy", 0.8608, 0.9872, 0.6136], ["O", 0.2758, 0.3497, 0.8914], ["O", 0.8481, 0.1907, 0.639], ["Ta", 0.4473, 0.5928, 0.6356], ["O", 0.9912, 0.1338, 0.9503], ["Dy", 0.1623, 0.92, 0.8253], ["O", 0.6055, 0.3946, 0.5384], ["O", 0.0914, 0.0134, 0.7382], ["O", 0.8126, 0.4891, 0.6888], ["Dy", 0.4135, 0.2629, 0.6273], ["O", 0.4249, 0.6519, 0.5812], ["O", 0.2514, 0.7682, 0.7826], ["O", 0.9716, 0.5589, 0.4957], ["Ta", 0.9427, 0.7546, 0.8726], ["O", 0.0909, 0.1085, 0.8307], ["O", 0.0006, 0.6176, 0.8958], ["O", 0.3731, 0.897, 0.4748], ["O", 0.2548, 0.5608, 0.9406], ["Ta", 0.1807, 0.1717, 0.7321], ["O", 0.1084, 0.8386, 0.5225], ["O", 0.8117, 0.7782, 0.9144], ["O", 0.1906, 0.3149, 0.7645], ["O", 0.3824, 0.3703, 0.9727], ["Dy", 0.7716, 0.9703, 0.8913], ["O", 0.2783, 0.095, 0.7794], ["N", 0.644, 0.3174, 0.8122], ["O", 0.8699, 0.9794, 0.6902], ["Dy", 0.7595, 0.4794, 0.5096], ["O", 0.8625, 0.0184, 0.7843], ["Ta", 0.9621, 0.2094, 0.8384], ["N", 0.6125, 0.5928, 0.4755], ["O", 0.7406, 0.7686, 0.6517], ["O", 0.1951, 0.4638, 0.5341], ["Dy", 0.2435, 0.2478, 0.8298], ["O", 0.6153, 0.8473, 0.8835], ["Dy", 0.7264, 0.1605, 0.7756], ["Dy", 0.142, 0.4989, 0.88], ["Dy", 0.2454, 0.7453, 0.5558], ["Dy", 0.2937, 0.7533, 0.9248], ["O", 0.1405, 0.5351, 0.8112], ["Dy", 0.3333, 0.7425, 0.7154], ["Dy", 0.3442, 0.1998, 0.9306], ["O", 0.0892, 0.6523, 0.585], ["O", 0.7582, 0.2708, 0.72], ["Ta", 0.5474, 0.4446, 0.7895], ["O", 0.6036, 0.5451, 0.6295], ["O", 0.5536, 0.0467, 0.4891], ["O", 0.0979, 0.1284, 0.4733], ["O", 0.9995, 0.6976, 0.6663], ["O", 0.405, 0.4465, 0.6639], ["O", 0.4957, 0.3669, 0.7389], ["O", 0.521, 0.1796, 0.9617], ["Dy", 0.9387, 0.7471, 0.5217], ["O", 0.0565, 0.7568, 0.8246], ["O", 0.8313, 0.3366, 0.9672], ["Ta", 0.0552, 0.9792, 0.9402], ["O", 0.8495, 0.3547, 0.5546], ["O", 0.8775, 0.3623, 0.4632], ["O", 0.6347, 0.0722, 0.7219], ["O", 0.793, 0.1026, 0.5603], ["O", 0.9311, 0.9141, 0.9819], ["O", 0.3789, 0.8543, 0.9772], ["O", 0.0338, 0.0536, 0.5965], ["Ta", 0.1103, 0.604, 0.6414], ["Dy", 0.5161, 0.2466, 0.5031], ["N", 0.6095, 0.2679, 0.6492], ["O", 0.5134, 0.1661, 0.5694], ["Ta", 0.9417, 0.9452, 0.74], ["O", 0.8377, 0.8512, 0.5676], ["O", 0.4924, 0.7978, 0.8078], ["O", 0.4352, 0.4028, 0.4723], ["O", 0.3187, 0.6687, 0.5], ["O", 0.5999, 0.8682, 0.5564], ["O", 0.951, 0.5544, 0.756], ["O", 0.6158, 0.1002, 0.8777], ["O", 0.8189, 0.739, 0.8341], ["O", 0.741, 0.0434, 0.9509], ["O", 0.3789, 0.1366, 0.8655], ["Ta", 0.3745, 0.6761, 0.8126], ["Dy", 0.0088, 0.4754, 0.56], ["Dy", 0.6863, 0.2207, 0.9316], ["N", 0.3016, 0.2066, 0.5091], ["Dy", 0.6209, 0.8766, 0.6899], ["O", 0.1137, 0.8057, 0.9533], ["O", 0.4311, 0.9084, 0.7162], ["N", 0.3105, 0.1938, 0.6977], ["Dy", 0.4278, 0.4847, 0.8998], ["O", 0.7013, 0.5517, 0.9383], ["O", 0.9844, 0.7863, 0.7466], ["O", 0.9047, 0.2637, 0.7873]]}, "definitions": "The barrier for holes is the channel's valence edge less the insulator's, and that for electrons is the insulator's conduction edge less the channel's. By our own rule, the glass's valence edge passes over one filled level for every 20 anions, which in oxides usually puts it 0.2 to 0.7 eV under the highest, and with nitrogen can put it further. Its conduction edge passes over up to as many empty levels that are spread over fewer than ten atoms.", "run_times": ["r²SCAN and HSE06 on the channel's crystal in our DFT code (8 atoms): 46 s on 16 vCPUs (Intel Xeon).", "melt, quench and vibrations of the glass with PET-MAD, 6 runs (98 atoms): 802 to 1,254 s each on 4 vCPUs (Intel Xeon).", "r²SCAN relaxation of the glass in our DFT code, 6 runs (98 atoms): 187 to 1,142 s each on 16 vCPUs (AMD EPYC, Intel Xeon).", "levels of the glass in our DFT code, once with HSE06 and twice with dielectric-dependent PBE0, 6 runs (98 atoms): 209 to 432 s each on 16 vCPUs (AMD EPYC, Intel Xeon).", "melt and quench of the insulator on the channel with PET-MAD, 10 runs (227 atoms): 581 to 1,130 s each on 16 vCPUs (AMD EPYC, Intel Xeon).", "r²SCAN relaxation of the stack in our DFT code, 10 runs (227 atoms): 309 to 1,082 s each on 16 vCPUs (AMD EPYC, Intel Xeon)."]}